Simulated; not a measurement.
{"formula": "BaLa2O4", "space_group": "Fd-3m", "property": "band gap under pressure", "method": {"name": "r²SCAN, from cells of slightly less and more volume with the shape and atoms relaxed, at 0 K", "program": "dft", "known_error": "In our tests of r²SCAN on nine mostly stiff crystals without moments, the gap's dE/d ln V was on average 1.0 eV from the measured one and its dE/dP 7 meV per GPa, though a soft crystal's error per GPa can be many times that."}, "notes": ["The remaining notes are on the crystal's structure and ground state.", "The gap in r²SCAN is typically 20 to 30% too narrow, by our tests."], "caution": "The crystal's structure or ground state is in some doubt; see the notes after the results.", "structure": {"origin_choice": 2, "cell": {"a": 10.492}, "sites": [["Ba", "8a", 0.125, 0.125, 0.125], ["La", "16d", 0.5, 0.5, 0.5], ["O", "32e", 0.2679, 0.2679, 0.2679]], "relaxed_in": "r²SCAN", "starting_structure": "a calculated one from the Materials Project"}, "values": {"gap_slope_with_pressure_meV_per_GPa": 30.7, "gap_slope_with_log_volume_eV": -2.86, "least_direct_gap_slope_with_log_volume_eV": -2.86, "hydrostatic_bulk_modulus_GPa": 92.9}, "ground_state": {"method": "r²SCAN", "program": "dft", "energy_above_hull_meV_per_atom": 22, "band_gap_eV": 3.95, "magnetic_order": "none"}, "notes_on_the_results": {"notes": ["With 2% less and more volume (steps of 0.02 in ln V), and the shape and atoms relaxed, the pressure changes by +1.94 and −1.78 GPa, which is a bulk modulus of 92.9 GPa.", "The r²SCAN gap changes by +56 meV when squeezed and by −58 meV when stretched, so dE/d ln V is −2.86 eV and dE/dP is 30.7 meV per GPa.", "The gap stays direct, so the least direct gap has nearly the same slope.", "The remaining notes are on the crystal's structure and ground state.", "The crystal lies 22 meV per atom above another structure of this formula, one from the Materials Project in space group Pnma."]}, "run_times": {"this_property": ["r²SCAN relaxation in a fixed cell, 3 runs (14 atoms, 5×5×5 k-mesh): from 9 s (1 step) to 14 s (3 steps) on 4 vCPUs (AMD EPYC), summing to 37 s.", "r²SCAN single point with band energies, 3 runs (14 atoms, 3×3×3 k-mesh, bands at 8 k-points): 6 to 7 s each on 4 vCPUs (AMD EPYC), summing to 20 s.", "Together these used 3.8 vCPU-minutes."]}}